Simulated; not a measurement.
{"material": "amorphous SiO₂/largely crystalline HfO₂ with an oxide layer of 75% La and 25% Nb", "family": "dipole layers between amorphous silica and largely crystalline hafnia", "design": {"dopant": "Nb", "codopant": "La", "share": 75}, "added_cations_1e14_per_cm2": {"La": 5.44, "Nb": 1.81}, "method": "Learned potentials made this structure. NEP89 quenched the two films, and PET-MAD relaxed them, and then, with every mass set to 25 u, melted the middle of the stack at 5000 K, held it at 3200 K for 4.5 ps, cooled it to 1400 K in 9 ps and then to 100 K, and relaxed it. r²SCAN at 500 eV (PAW, Γ point, dipole correction) then relaxed it for up to 12 steps, towards 0.12 eV/Å. Atoms tagged 0 stayed where the potentials put them, and those tagged 2 moved as one body. The undoped stacks' and crystalline oxides' values were calculated beforehand in the DFT code, with the same PAW files. A threshold shift is the vacuum step of a blank, which is the same stack with a layer of HfO₂, less this stack's.", "check_against_measurements": "This method missed its check: for six elements, differences between mean shifts were 0.32 V off, where 0.25 was allowed and predicting no change gives 0.44. That supports a large change's direction, and not its size. The other quantities are unchecked. No measured shift was compared for Nb.", "limits": "There is no silicon channel, gate metal or fixed charge, and the layer was put at the interface by hand. The potentials have no explicit long-range electrostatics. PET-MAD's energies favour large dipoles more than r²SCAN's do, so it probably exaggerates differences between layers. The slab's free faces can set its gap. The melt's height is fixed by an assumed volume for each oxide, which the added thickness mostly repeats.", "note": "This is one small glass. Its step scatters from glass to glass by 0.6 to 1.2 V, depending on the layer, so only the mean of many is a prediction. A state's shares are as the DFT code divides it among the atoms, and another division would give other shares.", "zero_of_the_shifts": "The blank only adds HfO₂ to HfO₂, which should shift nothing, yet its vacuum step lies 0.26 ± 0.05 V from that of the stack with no layer, for an unknown cause. So the zero of these shifts is unsure by about that much, and those from the blank were mostly more negative than the measured ones.", "threshold_shift_of_all_cells_V": {"mean": -0.548, "standard_error": 0.065, "cells": 128, "mean_from_the_stack_with_no_layer": -0.283}, "r2SCAN": {"vacuum_step_hafnia_less_silica_eV": -1.274, "slab_gap_eV": 2.943, "highest_filled_state_shares": {"O": 0.96, "Si": 0.04, "Hf": 0.0, "La": 0.0, "Nb": 0.0}, "lowest_empty_state_shares": {"O": 0.34, "Si": 0.0, "Hf": 0.08, "La": 0.09, "Nb": 0.49}, "threshold_shift_V": -0.095, "largest_force_left_eV_per_angstrom": 0.337, "dopants": {"La": {"effective_coordination_number": 5.27, "oxygen_bond_angstrom": 2.418, "share_of_its_oxygens_on_Si": 0.64, "share_of_its_oxygens_on_Hf": 0.36}, "Nb": {"effective_coordination_number": 4.25, "oxygen_bond_angstrom": 1.887, "share_of_its_oxygens_on_Si": 0.0, "share_of_its_oxygens_on_Hf": 0.89}}, "Si_O_Si_bridges": 41, "oxygens_on_one_Si": 15, "O_O_bonds": 0}, "structure_from_the_learned_potentials": {"cell_angstrom": [10.5, 10.5, 30.0], "elements": "O O Si O O O O Si Si O O Si O O O Si O O Si Si Si O O Si O O O Si O O Si Si O O O O O Si Si O O O Si Si O O Si O O Si O O O O O O O O O Si O Si Si O O O O Si Si O O Si Hf O O O Hf Hf O O O Hf O Hf O Hf Hf O O Hf Hf O O O O Hf O O O O Hf Hf O Hf Hf O O O O O O O O O Hf Hf Hf Hf O O O O O Hf O O Hf O O O O Hf O O O Hf Hf O O O Hf O O O O La O O Nb O La La Nb La O O O O La O O O La O O O", "tags": "1000101110101100011011011111001100111011010100010001010111100101000010001122121211112122222221222112121221121122111212221221111111121222112212211111111111111111111111", "positions_angstrom": [[9.438, 2.57, 10.846], [0.514, 7.755, 8.253], [7.578, 5.099, 6.291], [5.448, 2.96, 7.645], [10.05, 0.171, 11.572], [6.96, 9.418, 6.074], [8.279, 7.068, 12.022], [8.475, 3.444, 11.812], [2.859, 0.407, 9.777], [1.35, 4.02, 5.707], [1.076, 1.642, 13.322], [0.034, 3.964, 6.691], [1.701, 1.13, 10.664], [2.3, 5.008, 12.131], [3.249, 5.728, 5.937], [6.077, 6.374, 8.545], [7.47, 6.648, 5.717], [9.769, 6.106, 9.908], [1.012, 0.629, 12.072], [3.808, 7.034, 6.701], [5.704, 4.587, 10.84], [7.114, 3.826, 10.992], [5.039, 7.69, 5.872], [3.359, 7.247, 16.95], [0.501, 6.853, 12.049], [8.477, 9.043, 9.511], [3.704, 10.156, 10.954], [3.241, 9.152, 12.17], [6.71, 7.757, 7.978], [0.316, 5.029, 7.883], [7.184, 9.875, 9.703], [6.173, 6.946, 16.282], [4.504, 6.445, 8.075], [2.979, 3.756, 7.778], [7.61, 0.748, 10.711], [3.614, 1.392, 15.926], [8.022, 2.611, 13.117], [4.164, 3.02, 8.602], [9.55, 6.296, 11.502], [3.252, 8.705, 16.282], [4.05, 3.232, 5.454], [1.896, 6.192, 9.811], [5.555, 2.891, 6.039], [9.196, 0.993, 10.448], [9.461, 0.794, 8.885], [3.743, 1.508, 9.011], [9.966, 0.881, 7.356], [6.123, 9.248, 10.795], [0.534, 10.145, 7.043], [2.902, 4.169, 6.187], [2.411, 9.718, 8.782], [6.018, 6.062, 10.154], [6.595, 4.036, 5.527], [5.189, 5.008, 12.356], [0.008, 2.388, 7.079], [4.484, 2.512, 12.511], [4.418, 9.29, 13.241], [3.044, 7.601, 11.735], [6.94, 5.716, 16.995], [0.559, 6.25, 8.894], [9.084, 4.483, 6.126], [4.643, 3.8, 13.434], [1.488, 8.949, 7.697], [4.622, 3.825, 9.939], [8.576, 0.774, 6.546], [6.12, 1.372, 5.864], [6.996, 5.216, 7.826], [7.029, 0.372, 6.8], [1.963, 6.388, 11.433], [2.605, 8.134, 6.811], [6.599, 0.377, 8.424], [6.583, 7.89, 6.354], [1.724, 1.513, 19.088], [8.632, 9.349, 17.931], [6.54, 5.562, 24.538], [1.621, 0.314, 22.732], [4.141, 3.587, 20.384], [2.732, 9.061, 23.014], [5.796, 3.626, 14.599], [9.398, 3.812, 22.533], [8.868, 1.005, 15.775], [7.371, 2.353, 15.052], [0.286, 2.154, 20.467], [9.461, 3.734, 20.405], [4.097, 2.064, 24.502], [10.009, 7.796, 17.896], [0.145, 0.311, 24.119], [4.151, 0.315, 22.538], [9.346, 2.064, 24.493], [2.735, 2.064, 23.022], [7.982, 5.561, 23.01], [9.344, 5.567, 24.489], [6.541, 9.057, 24.538], [2.953, 1.969, 20.862], [1.288, 2.062, 24.546], [5.396, 0.308, 24.123], [4.148, 3.811, 22.538], [6.314, 2.215, 16.953], [2.184, 6.102, 16.952], [6.867, 3.809, 22.731], [4.176, 7.548, 20.486], [5.395, 7.309, 24.116], [6.514, 7.386, 14.789], [5.396, 3.81, 24.124], [7.983, 2.061, 23.015], [8.128, 5.198, 20.83], [5.941, 6.849, 19.763], [1.618, 3.812, 22.732], [3.03, 9.142, 20.907], [8.249, 9.37, 20.748], [9.395, 7.311, 22.526], [6.868, 0.31, 22.728], [8.708, 3.753, 15.724], [8.358, 3.778, 18.577], [6.867, 2.144, 18.935], [0.143, 3.812, 24.121], [7.049, 8.689, 19.24], [2.732, 5.564, 23.016], [1.287, 5.564, 24.54], [9.399, 0.316, 22.531], [0.875, 3.903, 16.09], [4.146, 7.309, 22.532], [6.54, 2.058, 24.542], [4.438, 0.246, 20.397], [8.162, 2.144, 20.833], [8.736, 1.243, 18.625], [9.476, 0.453, 20.442], [5.477, 2.024, 20.478], [3.486, 7.281, 18.601], [0.452, 10.374, 19.253], [2.855, 3.582, 18.764], [0.143, 7.311, 24.113], [3.157, 5.551, 20.685], [1.614, 7.312, 22.721], [4.098, 9.06, 24.488], [7.982, 9.06, 23.008], [7.164, 5.498, 19.004], [6.192, 0.176, 18.801], [6.866, 7.311, 22.721], [1.289, 9.058, 24.538], [1.931, 5.668, 18.915], [9.347, 9.062, 24.483], [4.096, 5.564, 24.493], [0.252, 4.484, 18.918], [9.422, 4.739, 12.196], [1.988, 0.056, 15.335], [6.164, 8.254, 17.302], [3.38, 0.48, 18.721], [9.877, 4.386, 16.976], [0.865, 1.429, 17.202], [5.338, 10.38, 16.496], [5.804, 0.701, 12.308], [9.73, 0.332, 17.219], [6.176, 7.484, 12.504], [5.528, 9.069, 20.608], [0.268, 9.289, 16.581], [8.395, 7.115, 18.906], [0.772, 7.196, 19.243], [4.213, 3.619, 16.548], [3.361, 4.115, 14.383], [4.596, 6.375, 16.318], [9.845, 6.21, 16.699], [1.102, 3.961, 13.687], [1.823, 9.806, 12.706], [5.639, 4.028, 19.035], [6.395, 0.667, 14.551]]}, "structure_after_r2SCAN": {"cell_angstrom": [10.5, 10.5, 30.0], "elements": "O O Si O O O O Si Si O O Si O O O Si O O Si Si Si O O Si O O O Si O O Si Si O O O O O Si Si O O O Si Si O O Si O O Si O O O O O O O O O Si O Si Si O O O O Si Si O O Si Hf O O O Hf Hf O O O Hf O Hf O Hf Hf O O Hf Hf O O O O Hf O O O O Hf Hf O Hf Hf O O O O O O O O O Hf Hf Hf Hf O O O O O Hf O O Hf O O O O Hf O O O Hf Hf O O O Hf O O O O La O O Nb O La La Nb La O O O O La O O O La O O O", "tags": "1000101110101100011011011111001100111011010100010001010111100101000010001122121211112122222221222112121221121122111212221221111111121222112212211111111111111111111111", "positions_angstrom": [[9.439, 2.196, 10.923], [0.514, 7.755, 8.253], [7.578, 5.099, 6.291], [5.448, 2.96, 7.645], [10.061, -0.088, 11.621], [6.96, 9.418, 6.074], [8.396, 6.896, 12.101], [8.496, 3.221, 11.695], [2.848, 0.41, 9.775], [1.35, 4.02, 5.707], [1.047, 1.623, 13.251], [0.034, 3.964, 6.691], [1.657, 1.094, 10.637], [2.592, 4.909, 11.911], [3.249, 5.728, 5.937], [6.077, 6.374, 8.545], [7.47, 6.648, 5.717], [9.797, 6.122, 9.924], [0.963, 0.57, 12.029], [3.808, 7.034, 6.701], [5.814, 4.551, 10.775], [7.218, 3.778, 10.824], [5.039, 7.69, 5.872], [3.441, 7.467, 16.829], [0.619, 6.514, 12.115], [8.533, 9.424, 9.893], [3.714, 10.171, 10.938], [3.267, 9.133, 12.13], [6.71, 7.757, 7.978], [0.316, 5.029, 7.883], [7.026, 9.956, 9.771], [6.259, 7.155, 16.195], [4.504, 6.445, 8.075], [2.979, 3.756, 7.778], [7.412, 0.811, 10.759], [3.624, 1.623, 15.8], [7.882, 2.573, 13.045], [4.164, 3.02, 8.602], [9.621, 6.094, 11.531], [3.324, 8.939, 16.205], [4.05, 3.232, 5.454], [1.926, 6.206, 9.746], [5.555, 2.891, 6.039], [9.085, 0.552, 10.439], [9.461, 0.794, 8.885], [3.743, 1.508, 9.011], [9.966, 0.881, 7.356], [6.028, 9.119, 10.7], [0.534, 10.145, 7.043], [2.902, 4.169, 6.187], [2.411, 9.718, 8.782], [6.079, 6.055, 10.134], [6.595, 4.036, 5.527], [5.36, 4.989, 12.299], [0.008, 2.388, 7.079], [4.468, 2.539, 12.56], [4.442, 9.248, 13.205], [3.046, 7.592, 11.683], [6.974, 5.894, 16.902], [0.559, 6.25, 8.894], [9.084, 4.483, 6.126], [4.712, 3.878, 13.388], [1.488, 8.949, 7.697], [4.666, 3.826, 9.921], [8.576, 0.774, 6.546], [6.12, 1.372, 5.864], [6.996, 5.216, 7.826], [7.029, 0.372, 6.8], [2.086, 6.297, 11.36], [2.605, 8.134, 6.811], [6.599, 0.377, 8.424], [6.583, 7.89, 6.354], [1.862, 1.723, 18.957], [8.779, 9.551, 17.867], [6.701, 5.791, 24.401], [1.782, 0.543, 22.595], [4.254, 3.81, 20.262], [2.893, 9.29, 22.877], [5.852, 3.727, 14.562], [9.559, 4.041, 22.396], [8.97, 1.133, 15.641], [7.419, 2.453, 15.013], [0.425, 2.378, 20.314], [9.598, 3.951, 20.256], [4.259, 2.293, 24.365], [10.113, 7.974, 17.734], [0.307, 0.539, 23.982], [4.312, 0.543, 22.401], [9.508, 2.292, 24.356], [2.896, 2.292, 22.886], [8.143, 5.79, 22.873], [9.506, 5.795, 24.352], [6.703, 9.286, 24.401], [3.086, 2.18, 20.731], [1.45, 2.291, 24.409], [5.558, 0.537, 23.986], [4.31, 4.04, 22.402], [6.364, 2.4, 16.911], [2.237, 6.355, 16.83], [7.029, 4.038, 22.594], [4.303, 7.758, 20.356], [5.556, 7.538, 23.979], [6.661, 7.549, 14.708], [5.557, 4.039, 23.987], [8.145, 2.29, 22.879], [8.286, 5.425, 20.703], [6.066, 7.043, 19.67], [1.78, 4.041, 22.596], [3.175, 9.374, 20.766], [8.396, 9.581, 20.64], [9.557, 7.539, 22.39], [7.029, 0.539, 22.592], [8.744, 3.87, 15.667], [8.461, 3.975, 18.477], [6.991, 2.362, 18.854], [0.304, 4.04, 23.984], [7.192, 8.882, 19.146], [2.893, 5.792, 22.879], [1.449, 5.793, 24.403], [9.561, 0.544, 22.394], [0.949, 4.137, 15.837], [4.307, 7.538, 22.395], [6.702, 2.287, 24.405], [4.607, 0.457, 20.282], [8.312, 2.36, 20.715], [8.853, 1.444, 18.509], [9.624, 0.662, 20.305], [5.603, 2.254, 20.388], [3.603, 7.469, 18.475], [0.622, 10.592, 19.149], [2.967, 3.81, 18.64], [0.304, 7.54, 23.976], [3.259, 5.771, 20.568], [1.776, 7.541, 22.584], [4.259, 9.288, 24.352], [8.143, 9.289, 22.871], [7.28, 5.699, 18.889], [6.334, 0.38, 18.766], [7.027, 7.54, 22.584], [1.451, 9.287, 24.401], [2.035, 5.885, 18.788], [9.508, 9.291, 24.347], [4.258, 5.793, 24.357], [0.366, 4.681, 18.73], [9.498, 4.502, 12.061], [2.045, 0.23, 15.177], [6.264, 8.458, 17.219], [3.557, 0.716, 18.588], [9.99, 4.578, 16.796], [0.93, 1.685, 17.109], [5.289, 10.602, 16.571], [5.761, 0.712, 12.431], [9.844, 0.532, 17.102], [6.285, 7.453, 12.479], [5.663, 9.26, 20.505], [0.377, 9.491, 16.467], [8.501, 7.304, 18.747], [0.841, 7.373, 19.115], [4.311, 3.838, 16.458], [3.458, 4.34, 14.306], [4.67, 6.619, 16.168], [9.885, 6.402, 16.53], [1.254, 3.977, 13.462], [1.867, 9.801, 12.683], [5.749, 4.244, 18.945], [6.392, 0.761, 14.628]]}, "run_times": ["melt and quench of 2 cells with the learned potential PET-MAD, 64 runs (166 atoms): 2,450 to 6,468 s each on 4 vCPUs (AMD EPYC, Intel Xeon).", "r²SCAN relaxation, 128 runs (166 atoms): 124 to 1,191 s each on 16 vCPUs (AMD EPYC, Intel Xeon).", "HSE06 single point, 4 runs (166 atoms): 526 to 824 s each on 16 vCPUs (AMD EPYC, Intel Xeon)."]}